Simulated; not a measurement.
{"formula": "Ta2Ru5GaB2", "space_group": "P4/mbm", "property": "Bader charges", "method": {"name": "r²SCAN, with Bader's analysis of the density", "program": "our DFT code", "known_error": "In our tests on over 100 crystals, our DFT code's and VASP's mean charges of an element differed by 0.01 e in the median, and by about 0.3 e at most, in perchlorates, where our DFT code's match a calculation with all the electrons."}, "notes": ["Sites are numbered by element in the order of the structure's list, and are given only where an element's atoms differ by 0.05 e or more.", "A Bader charge is not an oxidation state: in a salt it's usually smaller, and in an alloy it also counts how the atoms share the space.", "Our own script averages the atoms' charges, and gives any maximum of the density on a bond between two like atoms of a non-metal or metalloid to those atoms.", "Electrons between the atoms, as in an electride, count as an atom's unless the density has a maximum there.", "The values leave out spin–orbit coupling."], "structure": {"cell": {"a": 9.223, "c": 2.991}, "sites": [["Ta", "4g", 0.1765, 0.6765, 0], ["Ru", "2c", 0, 0.5, 0.5], ["Ru", "8j", 0.0698, 0.2149, 0.5], ["Ga", "2a", 0, 0, 0], ["B", "4g", 0.3749, 0.8749, 0]], "relaxed_in": "r²SCAN", "starting_structure": "a calculated one from the Alexandria database"}, "values": {"mean_charges_e": {"Ta": 1.48, "Ru": -0.57, "Ga": 0.39, "B": -0.26}, "charges_of_unlike_sites_e": {"Ru1": -0.51, "Ru2": -0.58}, "mean_basin_volumes_Å3": {"Ta": 12.8, "Ru": 15.3, "Ga": 11.2, "B": 7.1}}, "ground_state": {"method": "r²SCAN", "program": "our DFT code", "energy_above_hull_meV_per_atom": 0, "magnetic_order": "none"}, "run_times": {"this_property": ["Our DFT code, r²SCAN single point with Bader charges (20 atoms, 352 k-points): 20 s on 16 vCPUs (AMD EPYC)."]}}